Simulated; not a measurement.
{"formula": "MnS5F", "space_group": "P1", "property": "magnetic moments under pressure", "method": {"name": "r²SCAN+rVV10, from cells of slightly less and more volume with the shape and atoms relaxed, at 0 K", "program": "dft", "known_error": "In our tests of r²SCAN on three strongly magnetic metals, the net moment's fall with pressure was within 12% of the measured one in two of them, but three times too small in YFe₂, and in 29 crystals whose d ln m/d ln V was 1 or more, another meta-GGA found no magnetic order in half, and typically differed by a factor of two in the rest."}, "notes": ["Its molecules, chains or layers are only weakly bound to one another, so the modulus, and any slope per GPa, is rough.", "The remaining notes are on the crystal's structure and ground state.", "r²SCAN+rVV10 can give a metal moments that are too large, or that the real one lacks, and can choose the wrong order."], "caution": "The crystal's structure or ground state is in some doubt; see the notes after the results.", "values": {"log_moment_slope_with_log_volume": 0.17, "hydrostatic_bulk_modulus_GPa": 24.6}, "structure": {"cell": {"a": 4.156, "b": 4.78, "c": 8.074, "alpha": 102.12, "beta": 99.29, "gamma": 108.88}, "sites": [["Mn", "1a", 0, 0, 0], ["S", "1a", 0.0452, 0.269, 0.7762], ["S", "1a", 0.2343, 0.7375, 0.4661], ["S", "1a", 0.4198, 0.4878, 0.2956], ["S", "1a", 0.733, 0.5112, 0.7752], ["S", "1a", 0.8823, 0.8275, 0.2986], ["F", "1a", 0.5202, 0.0222, 0.0397]], "relaxed_in": "r²SCAN+rVV10", "starting_structure": "a calculated one from the Alexandria database"}, "ground_state": {"method": "r²SCAN+rVV10", "program": "dft", "energy_above_hull_meV_per_atom": 227, "magnetic_order": "antiferromagnetic"}, "notes_on_the_results": {"notes": ["With 2% less and more volume (steps of 0.02 in ln V), and the shape and atoms relaxed, in the same magnetic order, the pressure changes by +0.53 and −0.45 GPa, which is a bulk modulus of 24.6 GPa. Each 1% of volume changes a by 0.06%, b by 0.38% and c by 0.49%, and the angles too.", "The integral of the spin density's size, which is 0.70 μB per atom, changes by −0.34% when squeezed and by +0.33% when stretched, so d ln m/d ln V is 0.17.", "The remaining notes are on the crystal's structure and ground state.", "The crystal's relaxation moved far from the starting structure.", "The crystal's structure is within 0.1 Å of space group C2.", "The ground state's bands, in r²SCAN+rVV10, touch or overlap only slightly, and that functional can close a real gap."]}, "run_times": {"this_property": ["r²SCAN+rVV10 relaxation in a fixed cell, 11 runs (14 atoms, 324 k-points, spin-polarised): from 71 s (4 steps) to 2.7 min (9 steps) on 16 vCPUs (AMD EPYC), summing to 21 min."]}}